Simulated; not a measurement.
{"formula": "K4HgP2", "space_group": "R-3m", "property": "electronic permittivity and Born charges", "method": {"name": "HSE06 perturbation theory, with the ions held, on the structure from r²SCAN+rVV10", "program": "dft", "known_error": "In our tests of HSE06 on 19 crystals without moments, the electronic permittivity was typically 2% from the measured one, and at worst 35% too low."}, "notes": ["The indices and the reflectance, at normal incidence, hold well below the gap and above the vibrations, and the polarisability is by Clausius and Mossotti's relation. A single permittivity is a mean over directions, and the single index and the reflectance follow from the mean electronic permittivity. The principal indices are listed lowest first, and the birefringence is their spread.", "Tensors have x along a and y in the plane of a and b, and a Born tensor is that of the atom at its site's listed position, with a row for each direction of the field. An element's sites are numbered in the structure's order.", "The structure's stability wasn't tested in HSE06.", "The values leave out spin–orbit coupling.", "The remaining notes are on the crystal's structure and ground state.", "The gap in r²SCAN+rVV10 is typically 20 to 30% too narrow, by our tests."], "caution": "Some of these results are doubtful; see the notes after them.", "structure": {"cell": {"a": 5.606, "c": 26.972}, "sites": [["K", "6c", 0, 0, 0.2072], ["K", "6c", 0, 0, 0.3893], ["Hg", "3a", 0, 0, 0], ["P", "6c", 0, 0, 0.0885]], "relaxed_in": "r²SCAN+rVV10", "starting_structure": "a measured one from the Crystallography Open Database"}, "values": {"electronic_permittivity": 4.33, "refractive_index": 2.08, "principal_refractive_indices": [1.927, 1.927, 2.356], "birefringence": 0.429, "reflectance_below_the_gap": 0.123, "electronic_polarisability_Å3_per_formula_unit": 30.7, "electronic_permittivity_tensor": [[3.71, 0, 0], [0, 3.71, 0], [0, 0, 5.55]], "born_charges_e": [{"site": "K1", "mean": 1.07, "tensor": [[0.9, 0, 0], [0, 0.9, 0], [0, 0, 1.42]]}, {"site": "K2", "mean": 0.94, "tensor": [[1.07, 0, 0], [0, 1.07, 0], [0, 0, 0.67]]}, {"site": "Hg", "mean": 0.36, "tensor": [[-0.62, 0, 0], [0, -0.62, 0], [0, 0, 2.32]]}, {"site": "P", "mean": -2.19, "tensor": [[-1.66, 0, 0], [0, -1.66, 0], [0, 0, -3.25]]}]}, "ground_state": {"method": "r²SCAN+rVV10", "program": "dft", "energy_above_hull_meV_per_atom": 0, "magnetic_order": "none"}, "notes_on_the_results": {"notes": ["Where the gap without exact exchange is narrow or closed, as it is here, HSE06's electronic permittivity can be far off."]}, "run_times": {"this_property": ["HSE06 single point (7 atoms, 32 k-points): 12 s on 16 vCPUs (AMD EPYC).", "HSE06 DFPT permittivity and Born charges with their ground state (7 atoms, 32 k-points, further k-points of its own for the field's response): 54 s on 16 vCPUs (AMD EPYC).", "Together these used 18 vCPU-minutes."]}}